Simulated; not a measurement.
{"formula": "C22H28N2NiO10", "space_group": "P-1", "property": "orbital make-up of the electronic states", "method": {"name": "r²SCAN+rVV10, with Löwdin's projections of the states", "program": "our DFT code", "known_error": "In our tests on 61 crystals, our DFT code and VASP agreed within 0.05 eV on a centre and 1 point on a share nine times in ten, but another choice of orbitals often changes a share by 10 to 60% of itself, and typically moves a centre by 0.1 eV, or by 0.3 for an early metal's d and 0.7 for a metal's p."}, "notes": ["Our DFT code projects the states on free atoms' orbitals, made orthogonal by Löwdin's method, and our own script averages over energy, so counts and shares are approximate.", "A shell's centre is the mean energy of the middle 80% of its filled states, over all its element's atoms, and its marks are the means around their 10% and 90% points. Its count includes its share of the bonds, so a formally empty shell has one too.", "What a shell has below the lowest energy that is counted, as in the 2s bands of N, O and F, is left out, so its count can be short.", "Energies are from the valence-band top, and states are counted down to −12 eV. A shell may have gaps between its marks, so its centre is a mean and needn't be a level. Weight in a distant band can pull a mark far out, and the centre too.", "The shares of the highest filled and the lowest empty state are means over any states that are degenerate with them. Those within 0.3 eV can differ, since a flatter band nearby can outweigh that state.", "The rest of the states lies in shells that aren't named, such as most elements' outer s, or in no orbital, as between the atoms. Most metals' empty p shells aren't projected on, so their neighbours' counts and shares take in part of that weight.", "The remaining notes are on the crystal's structure and ground state.", "Without a U, the gap in r²SCAN+rVV10 of a compound with moments on an open d shell can be several times too narrow.", "r²SCAN+rVV10 can choose the wrong magnetic order, or give one to a crystal that really has none."], "caution": "The crystal's structure or ground state is in some doubt; see the notes after the results.", "values": {"filled_shells": {"N 2p": {"electrons_per_atom": 3.5, "centre_eV": -4.82, "lower_mark_eV": -9.4, "upper_mark_eV": -1.6}, "H 1s": {"electrons_per_atom": 0.6, "centre_eV": -6.22, "lower_mark_eV": -9.2, "upper_mark_eV": -3.1}, "Ni 3d": {"electrons_per_atom": 8.3, "centre_eV": -1.24, "lower_mark_eV": -4.2, "upper_mark_eV": -0.2}, "C 2p": {"electrons_per_atom": 2.7, "centre_eV": -5.26, "lower_mark_eV": -9.3, "upper_mark_eV": -1.6}, "O 2p": {"electrons_per_atom": 4.8, "centre_eV": -4.31, "lower_mark_eV": -8.2, "upper_mark_eV": -1.7}}, "shares_within_0.3_eV_of_the_valence_band_top_percent": {"Ni 3d": 59, "O 2p": 26, "N 2p": 7, "C 2p": 4, "H 1s": 1, "the rest": 4}, "shares_within_0.3_eV_of_the_conduction_band_bottom_percent": {"C 2p": 70, "N 2p": 19, "O 2p": 8, "Ni 3d": 1, "the rest": 3}, "shares_of_the_highest_filled_state_percent": {"O 2p": 49, "Ni 3d": 42, "N 2p": 3, "C 2p": 2, "the rest": 4}, "shares_of_the_lowest_empty_state_percent": {"C 2p": 72, "N 2p": 18, "O 2p": 6, "the rest": 3}, "other_spins_edge_below_the_valence_band_top_eV": 0.21, "other_spins_edge_above_the_conduction_band_bottom_eV": 0.01, "top_and_bottom_have_opposite_spins": false}, "structure": {"cell": {"a": 7.044, "b": 8.67, "c": 10.092, "alpha": 79.69, "beta": 74.41, "gamma": 69.59}, "sites": [["N", "2i", 0.0938, 0.2189, 0.937], ["H", "2i", 0.0329, 0.9012, 0.3832], ["H", "2i", 0.1396, 0.7072, 0.6895], ["H", "2i", 0.1351, 0.2777, 0.427], ["H", "2i", 0.2008, 0.7298, 0.1948], ["H", "2i", 0.1776, -0.0056, 0.5276], ["H", "2i", 0.1862, 0.9457, 0.7539], ["H", "2i", 0.3056, 0.4961, 0.3663], ["H", "2i", 0.3607, 0.5605, 0.8541], ["H", "2i", 0.364, 0.9286, 0.3124], ["H", "2i", 0.3614, 0.898, 0.8372], ["H", "2i", 0.3697, 0.2089, 0.6], ["H", "2i", 0.4625, 0.3157, 0.0267], ["H", "2i", 0.4609, 0.7639, 0.5614], ["H", "2i", 0.5175, 0.6297, 0.4316], ["Ni", "1a", 0, 0, 0], ["C", "2i", 0.0343, 0.351, 0.8439], ["C", "2i", 0.0663, 0.6114, 0.7124], ["C", "2i", 0.0877, 0.3797, 0.3507], ["C", "2i", 0.1266, 0.6349, 0.2206], ["C", "2i", 0.1311, 0.4775, 0.8105], ["C", "2i", 0.1843, 0.5036, 0.316], ["C", "2i", 0.2413, 0.2122, 0.9986], ["C", "2i", 0.2887, 0.4638, 0.8773], ["C", "2i", 0.2927, 0.0671, 0.1036], ["C", "2i", 0.3437, 0.3312, 0.9718], ["C", "2i", 0.4905, 0.757, 0.4501], ["O", "2i", 0.116, 0.0549, 0.6106], ["O", "2i", 0.204, 0.9601, 0.1159], ["O", "2i", 0.2289, 0.8826, 0.8392], ["O", "2i", 0.3147, 0.8668, 0.4001], ["O", "2i", 0.4174, 0.0577, 0.1756]], "relaxed_in": "r²SCAN+rVV10", "starting_structure": "a measured one from the Crystallography Open Database"}, "ground_state": {"method": "r²SCAN+rVV10", "program": "our DFT code", "energy_above_hull_meV_per_atom": 139, "magnetic_order": "ferromagnetic", "kind_of_order_is_decided_in_this_method": false}, "notes_on_the_results": {"notes": ["The remaining notes are on the crystal's structure and ground state.", "Its volume ends 10% smaller and its cell's c ends 6% shorter than in the measured structure from which it began. The calculation leaves out thermal and zero-point expansion.", "The magnetic order is undecided, since the lowest states are too close to rank with confidence. The spins lie 7.0 Å or more apart and hardly couple, so they would be paramagnetic at all but the lowest temperatures.", "The gap depends on the order: in r²SCAN+rVV10 and on the same k-points, another state, with opposed spins and no net moment, has a gap that is 0.06 eV wider."]}, "run_times": {"this_property": ["Our DFT code, r²SCAN+rVV10 single point with density of states (63 atoms, 36 k-points, 378-point k-mesh for the density of states, spin-polarised): 24 min on 16 vCPUs (Intel Xeon)."]}}